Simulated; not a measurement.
{"formula": "Zr2RuPtBi2", "space_group": "I-42d", "property": "lattice thermal conductivity", "of": {"temperature_K": 600}, "method": {"name": "the phonons' Boltzmann equation with three-phonon, four-phonon and isotope scattering, and wave-like tunnelling between branches, on forces from r²SCAN", "program": "The DFT code, phono3py 4.13 and FourPhonon 1.3, with our own scripts for the force constants", "known_error": "In our test of r²SCAN near 300 K on 44 crystals that are bonded in three dimensions, it lay typically 13% above single crystals' measured values and 50% above polycrystals', and one in ten was off by a factor of 2."}, "notes": ["The crystal is taken as perfectly ordered, and any mixing of its elements on one kind of site, as in a solid solution, would usually lower the conductivity, and greatly if their masses differ widely.", "The conductivity is a mean over directions, for the perfect lattice as it is at 0 K, whether or not that survives to this temperature.", "The force constants were fitted to the forces in 118 randomly displaced supercells, with Born charges found by perturbation theory with r²SCAN.", "The strongest bonds set the cubic forces' share, which says little of a loosely held atom.", "The carriers' medians are weighted by the heat that each mode carries, and that of the free path needn't be the product of the other two. These medians follow whichever modes still carry the heat, so more scattering can raise them.", "Branches are counted from the lowest at each wavevector.", "The phonons' mesh has 810 wavevectors, and a listed mode's share of the heat is that of all its equivalent wavevectors together. The modes nearest Γ also stand for the longer waves that the mesh misses, so their shares, and those of the lowest frequencies, depend on the mesh.", "Tunnelling between branches is in the conductivity, and is left out of the shares of the heat and of the medians.", "Wavevectors q are in the reciprocal axes of the conventional cell.", "The vibrations are calculated without spin–orbit coupling, which can shift them with such heavy atoms."], "caution": "The crystal's structure or ground state is in some doubt; see the notes after the results.", "structure": {"cell": {"a": 6.461, "c": 12.878}, "sites": [["Zr", "8d", 0.2462, 0.25, 0.125], ["Ru", "4a", 0, 0, 0], ["Pt", "4b", 0, 0, 0.5], ["Bi", "8d", 0.7591, 0.25, 0.125]], "relaxed_in": "r²SCAN", "starting_structure": "a calculated one from the Open Quantum Materials Database"}, "values": {"conductivity_W_per_m_K": 4.1, "conductivity_by_axis_W_per_m_K": {"a": 4.2, "b": 4.2, "c": 4.0}, "isotopically_pure_conductivity_W_per_m_K": 4.1, "conductivity_in_100_nm_grains_W_per_m_K": 2.7, "conductivity_by_axis_within_one_100_nm_grain_W_per_m_K": {"a": 2.8, "b": 2.8, "c": 2.6}, "frequency_below_which_heat_is_carried_in_100_nm_grains_cm-1": {"50%": 54, "90%": 104}, "percent_of_heat_by_the_lowest_three_branches_in_100_nm_grains": 74, "lattice_thermal_diffusivity_mm2_per_s": 2.2, "isochoric_heat_capacity_MJ_per_m3_K": 1.83, "heat_carriers": {"median_free_path_nm": 38, "median_speed_km_per_s": 2.1, "median_lifetime_ps": 16, "percent_of_heat_capacity_that_carries_half_the_heat": 1.2}, "frequency_below_which_heat_is_carried_cm-1": {"50%": 47, "90%": 91}, "percent_of_heat_by_frequency_cm-1": {"0 to 20": 10, "20 to 40": 30, "40 to 60": 31, "60 to 80": 17, "80 to 100": 5, "100 to 120": 2, "120 to 140": 1, "over 140": 4}, "percent_of_heat_by_branch": {"1": 24, "2": 28, "3": 30, "4": 4, "5": 1, "6": 1, "7 to 36": 12}, "modes_that_carry_the_most_heat": [{"branch": 3, "at": "q = (1/9, 0, 0)", "equivalent_wavevectors": 4, "frequency_cm-1": 25, "speed_km_per_s": 4.3, "lifetime_ps": 62, "percent_of_heat": 4.3}, {"branch": 3, "at": "q = (1/9, 0, 1/5)", "equivalent_wavevectors": 8, "frequency_cm-1": 33, "speed_km_per_s": 4.2, "lifetime_ps": 37, "percent_of_heat": 3.9}, {"branch": 3, "at": "q = (1/9, 1/9, 1/5)", "equivalent_wavevectors": 8, "frequency_cm-1": 41, "speed_km_per_s": 4.0, "lifetime_ps": 27, "percent_of_heat": 2.5}, {"branch": 3, "at": "q = (0, 0, 1/5)", "equivalent_wavevectors": 2, "frequency_cm-1": 23, "speed_km_per_s": 4.3, "lifetime_ps": 75, "percent_of_heat": 2.3}, {"branch": 3, "at": "q = (1/9, 1/9, 0)", "equivalent_wavevectors": 4, "frequency_cm-1": 35, "speed_km_per_s": 4.1, "lifetime_ps": 38, "percent_of_heat": 2.0}, {"branch": 1, "at": "q = (1/9, 0, 1/5)", "equivalent_wavevectors": 8, "frequency_cm-1": 17, "speed_km_per_s": 2.2, "lifetime_ps": 64, "percent_of_heat": 1.9}, {"branch": 3, "at": "q = (2/9, 1/9, 1/5)", "equivalent_wavevectors": 16, "frequency_cm-1": 57, "speed_km_per_s": 3.7, "lifetime_ps": 15, "percent_of_heat": 1.9}, {"branch": 2, "at": "q = (1/9, 0, 0)", "equivalent_wavevectors": 4, "frequency_cm-1": 13, "speed_km_per_s": 2.2, "lifetime_ps": 100, "percent_of_heat": 1.8}], "heat_capacity_weighted_anharmonic_linewidth_percent_of_frequency": 1.2, "cubic_forces_at_classical_thermal_displacements_percent_of_harmonic": 19, "four_phonon_percent_of_heat_carrying_phonons_scattering": 6, "tunnelling_percent_of_conductivity": 5}, "ground_state": {"method": "r²SCAN", "program": "dft", "energy_above_hull_meV_per_atom": 0, "magnetic_order": "none"}, "notes_on_the_results": {"notes": ["The conductivity would be 7% higher without four-phonon scattering, and unchanged in the relaxation-time approximation.", "Our own correction for the longest sound waves, which phono3py's mesh samples poorly, gives 10% of the conductivity.", "The grains' walls are taken to scatter every phonon. The conductivity in grains includes 0.20 W/(m K) of tunnelling, which was calculated again with the walls' scattering added to the modes' widths. The values by axis within one grain include tunnelling.", "Tunnelling isn't calculated again for the mean values without four-phonon scattering and with one isotope of each element, but is held at 0.19 W/(m K).", "By the fitted force constants, the lowest optical mode at Γ is 78 cm⁻¹, moving the atoms mostly perpendicular to c, with 63% of its kinetic energy on Bi and 24% on Pt; and the lowest mode of the waves that double the cell, at the zone-boundary point q = (0, 0, 1), is 51 cm⁻¹, moving the atoms mostly perpendicular to c, with 51% of its kinetic energy on Bi, 22% on Pt, 16% on Zr and 11% on Ru. A mode can be low because its atoms are heavy, so these shares needn't show which atom is held most loosely.", "A separate calculation of its harmonic spectrum, by frozen waves, found no imaginary mode at its own wavevectors.", "The remaining notes are on the crystal's structure and ground state.", "Spin–orbit coupling narrows the gap in r²SCAN little, if at all. In our tests on such compounds of Pb, Bi or Po, that gap was typically 20 to 30% narrower than HSE06's, which may itself be too wide."]}, "run_times": {"this_property": ["Drawing of randomly displaced supercells: 1 s on 4 vCPUs (Intel Xeon).", "r²SCAN single point, 94 runs: from 11 s (48 atoms, 2×2×2 k-mesh) to 42 s (60 atoms, 12 k-points) on 16 vCPUs (AMD EPYC), summing to 32 min.", "r²SCAN single point, 28 runs: from 27 s (36 atoms, 6 k-points) to 40 s (36 atoms, 2×2×2 k-mesh) on 4 vCPUs (AMD EPYC), summing to 16 min.", "r²SCAN DFPT permittivity and Born charges with their ground state (12 atoms, 5×5×5 k-mesh, further k-points of its own for the field's response): 75 s on 16 vCPUs (AMD EPYC).", "phono3py and FourPhonon, phonon Boltzmann transport with three-phonon scattering and randomly sampled four-phonon processes, after a fit of force constants to given forces (12 atoms, 810 three-phonon q-points): 3.8 min on 16 vCPUs (AMD EPYC).", "Together these used 11 vCPU-hours."]}}